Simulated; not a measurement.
{"formula": "HfZrCo", "space_group": "Ima2", "property": "magnetocrystalline anisotropy and orbital moments", "method": {"name": "r²SCAN with spin–orbit coupling, in the projected form, by second variation, summed by tetrahedra, without the spins' canting", "program": "dft", "known_error": "On 20 ferromagnetic metals in our tests, given their measured structures and orders, it had the measured easy direction for 16 and the anisotropy constant within a factor of two for 10, but another order can reverse its sign. r²SCAN has no unique form for spins that can tilt. On 60 random magnets with small cells, in the DFT code but with smearing, older PAW data and coarser k-meshes, the spin–orbit part in its multicollinear form, which we trust less, differed from the projected form's by a median of 21%, and had the other sign for 6."}, "notes": ["The anisotropy is for 0 K, and includes the dipolar energy. We haven't tested the orbital moments against measurements.", "The remaining notes are on the crystal's structure and ground state.", "r²SCAN puts the magnetic metals Cr, Fe and Co too low in energy beside many of their compounds, so one that has been made can seem unstable, most of all where that element is among its competing phases.", "r²SCAN can give a metal moments that are too large, or that the real one lacks, and can choose the wrong order."], "caution": "Some of these results are doubtful; see the notes after them.", "values": {"anisotropy_constant_MJ_per_m3": 0.09, "anisotropy_energy_meV_per_magnetic_atom": 0.031, "easy_axis": "[0 0.35 1]", "hard_axis": "a", "direction_is_clear_of_the_k_point_error": true, "orbital_moments_μB": {"spins along [0 0.35 1]": {"Co": 0.04}, "spins along [0 1 −0.35]": {"Co": 0.04}}}, "structure": {"cell": {"a": 5.568, "b": 6.287, "c": 6.266}, "sites": [["Hf", "4b", 0.25, 0.1759, 0], ["Zr", "4b", 0.25, 0.6753, 0.1488], ["Co", "4a", 0, 0, 0.3221]], "relaxed_in": "r²SCAN", "starting_structure": "a calculated one from the Open Quantum Materials Database"}, "ground_state": {"method": "r²SCAN", "program": "dft", "energy_above_hull_meV_per_atom": 90, "magnetic_order": "antiferromagnetic"}, "notes_on_the_results": {"notes": ["In the calculated order, spins are opposed in all of the Co–Co pairs at 2.78 Å. The real crystal's pattern can be another.", "Spin–orbit coupling is added to the collinear state by second variation. In r²SCAN the spin moments within atomic spheres are Co ±0.87 μB.", "The easiest direction is [0 0.35 1]. Spins along [0 1 −0.35] cost 0.0308 meV per magnetic atom more, and along a, the hardest, 0.1083. The barrier between the first two is K = 0.090 MJ/m³, to within about 0.032 from the k-points and how they are summed. The order has less symmetry than the crystal, and this is for the domain whose spins are reversed by the shortest step along [111] and kept by that along [1 1 −1].", "In meV per magnetic atom, the energy along [0 1 −0.35] less that along [0 0.35 1] is made of +0.0242 from spin–orbit coupling in second variation with smearing, +0.0064 from removing the smearing and +0.0002 from the dipolar fields between the atoms (without a sample's shape). Half the change in each element's spin–orbit energy is Hf +0.0791, Zr −0.0437, Co −0.0176. That splits what two elements cause together equally between them, and would add up to the first part if second order were exact.", "Orbital moments are means over a site's atoms, projected on orthogonalised (Löwdin) atomic orbitals, in second variation, and positive where parallel to the atom's spin.", "The elements' parts nearly cancel, so second variation may be far off a self-consistent result.", "The dipolar part is summed over the spin density of the run without spin–orbit coupling. It leaves out each atom's field on itself, taking an atom to be all the points that lie nearest to it.", "In its projected form, r²SCAN sees the spin density only along the direction that is being tested, so a tilt of the spins away from that direction has no exchange field. Symmetry lets the spins cant when they lie along some of these directions. The projected form leaves out the energy of that canting, which can exceed the whole anisotropy, and reverse its sign.", "The finest k-mesh has 1,440 points. The directions' energies are summed on it by tetrahedra, which have no smearing but converge more slowly with the k-mesh. The density, the spin and orbital moments and the elements' shares have a Gaussian smearing of 0.1 eV. The PAW data and the cutoff, of 561 eV, are the defaults of the DFT code."]}, "run_times": {"this_property": ["r²SCAN single point (12 atoms, 180 k-points, spin-polarised): 83 s on 8 vCPUs (Intel Xeon).", "NumPy and SciPy, dipolar sum over the spin density: 5 s on 8 vCPUs (Intel Xeon).", "r²SCAN single point with force-theorem magnetic anisotropy, continued from the converged state (12 atoms, 180 k-points, 1,440-point k-mesh for the non-self-consistent bands, spin-polarised): 10 min on 8 vCPUs (Intel Xeon).", "Together these used 95 vCPU-minutes."]}}